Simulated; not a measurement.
{"formula": "InAsO3", "space_group": "R3m", "property": "Bader charges", "method": {"name": "r²SCAN, with Bader's analysis of the density", "program": "our DFT code", "known_error": "In our tests on over 100 crystals, our DFT code's and VASP's mean charges of an element differed by 0.01 e in the median, and by about 0.3 e at most, in perchlorates, where our DFT code's match a calculation with all the electrons."}, "notes": ["A Bader charge is not an oxidation state: in a salt it's usually smaller, and in an alloy it also counts how the atoms share the space.", "Our own script averages the atoms' charges, and gives any maximum of the density on a bond between two like atoms of a non-metal or metalloid to those atoms.", "The remaining notes are on the crystal's structure and ground state.", "The gap in r²SCAN is typically 20 to 30% too narrow, by our tests."], "values": {"mean_charges_e": {"In": 2.01, "As": 1.77, "O": -1.26}, "mean_basin_volumes_Å3": {"In": 12.8, "As": 18.0, "O": 15.4}}, "structure": {"cell": {"a": 5.813, "c": 7.986}, "sites": [["In", "3a", 0, 0, 0], ["As", "3a", 0, 0, 0.3554], ["O", "9b", 0.1885, 0.8115, 0.8898]], "relaxed_in": "r²SCAN", "starting_structure": "a calculated one from the Alexandria database"}, "ground_state": {"method": "r²SCAN", "program": "our DFT code", "energy_above_hull_meV_per_atom": 39, "magnetic_order": "none"}, "run_times": {"this_property": ["Our DFT code, r²SCAN single point with Bader charges (5 atoms, 500 k-points): 10 s on 4 vCPUs (AMD EPYC)."]}}